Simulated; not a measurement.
{"formula": "Zn2AuGaTe4", "space_group": "I-42m", "property": "lattice thermal conductivity", "of": {"temperature_K": 600}, "method": {"name": "the phonons' Boltzmann equation with three-phonon, four-phonon and isotope scattering, and wave-like tunnelling between branches, on forces from r²SCAN+rVV10", "program": "The DFT code, phono3py 4.13 and FourPhonon 1.3, with our own scripts for the force constants", "known_error": "In our tests near 300 K, some in PBEsol, crystals that were too anharmonic for this method or had imaginary modes came out at 0.3 to 4 times the measured value."}, "notes": ["The crystal is taken as perfectly ordered, and any mixing of its elements on one kind of site, as in a solid solution, would usually lower the conductivity, and greatly if their masses differ widely.", "Wavevectors q are in the reciprocal axes of the conventional cell.", "The values leave out spin–orbit coupling.", "The remaining notes are on the crystal's structure and ground state.", "Without spin–orbit coupling, a narrow gap in r²SCAN+rVV10 of a compound of Sb, Te, Hg or Tl can be too wide as well as too narrow.", "With spin–orbit coupling a gap in r²SCAN+rVV10 is usually too narrow, so it needn't be nearer the real one than the gap without."], "caution": "Some of these results are doubtful; see the notes after them.", "structure": {"cell": {"a": 6.161, "c": 12.129}, "sites": [["Au", "2a", 0, 0, 0], ["Zn", "4d", 0, 0.5, 0.25], ["Ga", "2b", 0, 0, 0.5], ["Te", "8i", 0.2562, 0.2562, 0.1274]], "relaxed_in": "r²SCAN+rVV10", "starting_structure": "a guess, made by putting other elements into a known structure and scaling its cell"}, "values": {"conductivity_W_per_m_K": null}, "ground_state": {"method": "r²SCAN+rVV10", "program": "dft", "energy_above_hull_meV_per_atom": 32, "magnetic_order": "none"}, "notes_on_the_results": {"notes": ["The conductivity isn't settled, since in displacements as large as thermal motion's at 600 K the cubic forces are 31.3% of the harmonic ones, and we trust force constants of the lattice at rest only up to 30%. The fitted force constants give no imaginary phonon.", "Its phonons' widths are on average 8.3% of their frequencies, where we trust this perturbation theory only up to 8%. Without four-phonon scattering, whose calculated rates are unsure once they are so high, the mean width would be 4.9%. The solution itself came to 0.74 W/(m K), as a mean over directions. That and the figures below may be far off, and count as no values. In our tests, crystals that were too anharmonic mostly came out at 0.4 to 0.9 times their measured conductivities, but CuI at 4 times. The force constants were fitted to the forces in 140 randomly displaced supercells, with Born charges found by perturbation theory with r²SCAN.", "By direction, the solution came to 0.78 W/(m K) in the plane of a and b, and 0.66 along c.", "The heat capacity is 1.43 MJ/(m³ K). In displacements as large as classical thermal motion's, the cubic forces are 31% of the harmonic ones. The strongest bonds set that figure, which says little of a loosely held atom. Over all the modes, most of which carry little heat, the phonons' widths are on average 8.3% of their frequencies, and would be 4.9% without four-phonon scattering. Four-phonon collisions make 39% of the scattering of those that carry the heat.", "Half of the heat is carried by phonons below 24 cm⁻¹, and nine tenths below 79, in a spectrum that reaches 219 and whose widest gap runs from 151 to 168. Half is carried by free paths of over 8.1 nm, in modes that hold 0.69% of the heat capacity. Half is carried by phonons that are faster than 1.6 km/s, and half by those that live longer than 5.8 ps. These medians follow whichever modes still carry the heat, so more scattering can raise them.", "By frequency, in steps of 10 cm⁻¹ from zero, the shares of the heat are 9, 37, 8, 2, 12, 8, 9, 6, 4 and 2%, with 3% above 100. By branch, counted from the lowest at each wavevector, the first 6 carry 26, 22, 6, 9, 6 and 5%, and the other 18 together 25%.", "These are the 8 modes with the largest shares of the heat on this mesh of 1,210 wavevectors, each with its number of equivalent wavevectors, its frequency, speed and lifetime, and their joint share: branch 2 at q = (1/11, 0, 0), ×4, 11 cm⁻¹, 2.0 km/s, 120 ps, 8.1%; branch 1 at q = (1/11, 0, 0), ×4, 9 cm⁻¹, 1.9 km/s, 92 ps, 5.9%; branch 1 at q = (1/11, 0, 1/5), ×8, 10 cm⁻¹, 1.4 km/s, 92 ps, 5.5%; branch 1 at q = (1/11, 1/11, 0), ×4, 10 cm⁻¹, 1.4 km/s, 100 ps, 2.9%; branch 2 at q = (1/11, 0, 1/5), ×8, 16 cm⁻¹, 1.9 km/s, 24 ps, 2.6%; branch 1 at q = (0, 0, 1/5), ×2, 11 cm⁻¹, 1.9 km/s, 67 ps, 2.5%; branch 2 at q = (0, 0, 1/5), ×2, 11 cm⁻¹, 1.9 km/s, 67 ps, 2.5%; branch 3 at q = (1/11, 0, 0), ×4, 16 cm⁻¹, 3.2 km/s, 13 ps, 2.3%. The modes nearest Γ also stand for the longer waves that the mesh misses, so their shares, and those of the lowest frequencies, depend on the mesh. The four-phonon rates are sampled at random, so the lifetime and share of a mode that is scattered mostly that way can be far off.", "It would be 69% higher without four-phonon scattering, the same with one isotope of each element, and the same by relaxation times, which treat every collision as resisting the flow. Tunnelling between modes gives 18% of it, or 0.13 W/(m K), which is left out of the shares of the heat above. Our own correction for the longest sound waves, which phono3py's mesh samples poorly, gives 13% of the conductivity. In grains of 100 nm, whose walls scatter every phonon, it is 0.57 W/(m K), or 77% as much. That includes 0.13 W/(m K) of tunnelling, which was calculated again with the walls' scattering added to the modes' widths. Of the heat in those grains, tunnelling aside, half is carried below 45 cm⁻¹ and nine tenths below 85, and the lowest three branches carry 39%. With tunnelling, the conductivity within such a grain is 0.61 W/(m K) along a, 0.61 along b and 0.50 along c. Tunnelling isn't calculated again for the mean values without four-phonon scattering and with one isotope of each element, but is held at 0.13 W/(m K).", "By the fitted force constants, the lowest optical mode at Γ is 32 cm⁻¹, moving the atoms mostly perpendicular to c, with 47% of its kinetic energy on Au, 35% on Te and 18% on Zn; and the lowest mode of the waves that double the cell, at q = (1/2, 1/2, 0), is 27 cm⁻¹, moving the atoms mostly perpendicular to c, with 64% of its kinetic energy on Au and 30% on Te. Under 40 cm⁻¹ the fit can be off by tens of cm⁻¹, and can hide a weak instability. A mode can be low because its atoms are heavy, so these shares needn't show which atom is held most loosely.", "At 600 K its phonons are strongly damped. Heat then also shifts their frequencies, which is left out, and can change the value by a third or more.", "A separate calculation of its harmonic spectrum, by frozen waves, found no imaginary mode at its own wavevectors."]}, "run_times": {"this_property": ["Drawing of randomly displaced supercells: 1 s on 4 vCPUs (AMD EPYC).", "r²SCAN+rVV10 single point, 128 runs: from 6 s (24 atoms, 12 k-points) to 26 s (40 atoms, 16 k-points) on 16 vCPUs, summing to 27 min.", "r²SCAN+rVV10 single point, 16 runs (24 atoms, 9 k-points): 16 to 23 s each on 4 vCPUs (AMD EPYC), summing to 5.3 min.", "r²SCAN DFPT permittivity and Born charges with their ground state (8 atoms, 5×5×5 k-mesh, 7×7×7 k-mesh for the density and further k-points of its own for the field's response): 95 s on 16 vCPUs (AMD EPYC).", "phono3py and FourPhonon, phonon Boltzmann transport with three-phonon scattering and randomly sampled four-phonon processes, after a fit of force constants to given forces (8 atoms, 1,210 three-phonon q-points): 3.1 min on 16 vCPUs (AMD EPYC).", "Together these used 8.7 vCPU-hours."]}}